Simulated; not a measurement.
{"fragment": "CH3CH(CH)N", "formula": "C3H5N", "face": "CoSi₂(110)", "about": "Part of a network of reactions for the thermal atomic layer deposition of CoSi2 on itself. The slab was cut from the crystal at rev-vdW-DF2's lattice (a = 5.349 Å), and is 7.6 Å thick, with its lowest 60% of atoms held and Co and Si outermost. In rev-vdW-DF2 its surface energy is 16% above that of the lowest face that was tried, (111), at chemical potentials midway between those of the film's equilibria with its two neighbouring solids. In rev-vdW-DF2's tests of this slab with Cl, CO and an adatom, a finer k-mesh than the energies' moved an energy of adsorption by up to 0.03 eV (1.8%), a wider cell (where the site was the same) by 0.02 eV (1.3%), and more held layers by 0.03 eV (1.8%), where the percentages are of those energies' mean size.", "method": "Plane-wave PAW DFT. rev-vdW-DF2 made the structures and vibrations, from starts that learned potentials proposed, and r²SCAN+rVV10, optB88-vdW and RPBE are single points on those structures. optB88-vdW is close kin to rev-vdW-DF2, so their agreement shows little, and RPBE has no dispersion, so it binds large fragments too weakly. A star marks what is adsorbed. Each fragment is alone in its cell on a clean face, where a film that grows is crowded and rough. Energies are electronic, with no zero-point energy unless they say so. The slab is Co30Si60, with its lowest 54 atoms held, in a cell of 1.21 nm² by 25 Å, with a dipole correction. Its k-mesh is 2×2 shifted for structures and 3×3 shifted for energies, which are extrapolated from a Gaussian smearing of 0.2 eV. Each energy had a search for lower electronic states. rev-vdW-DF2's also tested for a magnet, and the other methods have spin only where it found one. Free molecules and solids were relaxed in rev-vdW-DF2 too, in cells and meshes of their own, and each method has one cutoff for them and the slab. Atoms count as bonded within 1.22 times the sum of their covalent radii plus 0.1 Å, and hollows of different stacking aren't told apart. Wavenumbers are with the slab held still, so by the reduced mass the stretch of a bond to one of its atoms is too low, by up to about half where that atom is much the lighter.", "search": "The learned potential PET-MAD relaxed 112 starts, which were made by docking it at random sites. It then tried 64 changes to the lowest. Another learned potential relaxed 144 more starts. DFT relaxed 5 of the proposed structures.", "known_errors": ["Against 9 binding energies of H, O and small molecules on Ru, Rh and Ir, derived from measurements, the mean absolute error was 0.33 eV (29% of the mean size) in rev-vdW-DF2, 0.49 (43%) in r²SCAN+rVV10, 0.33 (29%) in optB88-vdW and 0.29 (25%) in RPBE. In rev-vdW-DF2, all of them were too strong. RPBE's error is mostly that of NH₃ and two alkanes, which it binds too weakly or not at all. In rev-vdW-DF2, 7 differences between them of over 0.2 eV (0.61 on average) were 25% off, and 100% had the right sign. So rev-vdW-DF2 missed our pass mark (0.2 eV and 25%, with differences under 50% off and 85% right in sign). Trends between faces are barely tested. No measured case had a halogen, a precursor or a large ligand, or was on Mo or a compound.", "A random 75 early fragments were searched again, about three times as hard and from another seed. In rev-vdW-DF2 that found a state over 0.1 eV lower (3% of a mean formation energy) in 6 of them, by at most 0.8 eV. The larger ones among them had had about 50 to 65 starts on PET-MAD, where later ones have 112."], "first_starts_that_became_something_else_on_PET-MAD": {"cyclo[CH(CH3)CHN]*": 25, "CH3C(CH)N* + H*": 5, "CH3CN* + CH2*": 1, "CH3CHNC* + H*": 1, "others": 2}, "formation_energy_eV": {"reaction": "3 CH4(g) + NH3(g) → CH3CH(CH)N* + 5 H2(g)", "rev-vdW-DF2": 1.97, "r²SCAN+rVV10": 2.24, "optB88-vdW": 1.87, "RPBE": 3.45, "range": "1.58 eV, 66% of their mean size (0.37 eV without RPBE)", "signs": "agree"}, "in_rev-vdW-DF2": {"bonded": "C to 2 Si; N to 2 Si", "bonds_to_the_slab_Å": {"C1–Si(s)": [1.95, 1.95], "N9–Si(s)": [1.78, 1.78]}, "own_bonds_Å": {"C1–H2": 1.11, "C1–C3": 1.57, "C3–H4": 1.11, "C3–C5": 1.53, "C5–H6": 1.11, "C5–H7": 1.1, "C5–H8": 1.1, "C3–N9": 1.48}, "bader_charge_e": -2.56, "bader_charges_e": {"C1": -1.22, "H2": 0.03, "C3": 0.37, "H4": 0.01, "C5": 0.02, "H6": -0.01, "H7": 0.01, "H8": 0.01, "N9": -1.78}, "work_function_eV": {"clean": 5.09, "with_it": 4.64}, "largest_move_of_a_slab_atom_Å": 0.22, "wavenumbers_cm-1": "102 187 250 258 312 421 463 569 585 672 819 853 917 980 1041 1071 1140 1236 1285 1347 1415 1425 2855 2884 2933 2978 3024", "poses_and_their_eV_above_it_on_the_structures_mesh": [["C to 2 Si; N to 2 Si", 0.0], ["C to 1 Co and 1 Si; N to 2 Si", 0.13], ["C to 1 Co and 1 Si; N to 2 Si", 0.25], ["C to 2 Si; N to 1 Co and 1 Si", 0.46], ["C to 2 Si; N to 1 Co and 1 Si", 0.65]], "structure_Å": "C1 0.00 0.00 1.31; H2 -0.26 0.70 2.12; C3 0.48 -1.34 1.97; H4 -0.37 -1.71 2.57; C5 1.65 -1.07 2.92; H6 2.53 -0.68 2.35; H7 1.39 -0.31 3.67; H8 1.96 -1.99 3.43; N9 0.84 -2.42 1.03; Si(s) -1.44 -0.02 0.00; Si(s) 1.12 0.90 0.00; Si(s) -0.26 -3.35 -0.01; Si(s) 2.28 -2.48 -0.02"}, "run_times": ["a search for a fragment's poses with the learned potential PET-MAD (99 atoms): 901 s on 16 vCPUs (Intel Xeon).", "relaxations with a learned potential, and not DFT (99 atoms): 26 s on one shared H100.", "rev-vdW-DF2 relaxation of a slab, 6 runs (90 to 99 atoms): 25 to 209 s each on 16 vCPUs (AMD EPYC).", "rev-vdW-DF2 single point on a slab, with a search for lower electronic states, 3 runs (90 to 99 atoms): 59 to 495 s each on 16 vCPUs (AMD EPYC, Intel Xeon).", "r²SCAN+rVV10 single point on a slab, with a search for lower electronic states, 2 runs (90 to 99 atoms): 132 to 470 s each on 16 vCPUs (AMD EPYC, Intel Xeon).", "optB88-vdW single point on a slab, with a search for lower electronic states, 2 runs (90 to 99 atoms): 57 to 154 s each on 16 vCPUs (AMD EPYC, Intel Xeon).", "RPBE single point on a slab, with a search for lower electronic states, 2 runs (90 to 99 atoms): 38 to 50 s each on 16 vCPUs (AMD EPYC, Intel Xeon).", "rev-vdW-DF2 force constants of an adsorbate by finite differences in the DFT code, 2 runs (99 atoms): 404 to 512 s each on 16 vCPUs (AMD EPYC, Intel Xeon)."]}